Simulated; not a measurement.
{"material": "amorphous Si₈₂Al₁₀P₈ oxide", "family": "silicate glasses and oxynitrides", "design": {"base": "Si", "second": "Al", "second_percent": 10, "third": "P", "third_percent": 8, "fourth": null, "fourth_percent": 0, "nitrogen": 0}, "nominal_atomic_percent": {"Al": 3.34, "O": 66.56, "P": 2.68, "Si": 27.42}, "method": "One cell of this glass, which learned potentials quenched from the melt and DFT then relaxed. One cell's values scatter about the glass's. Springs kept the hot anions from pairing. So fast a quench leaves more disorder than a real glass has, and the composition may really crystallise or unmix. VASP then calculated the cells in r²SCAN+rVV10 at one k-point, without spin. A cell counts as relaxed if no force is over 0.15 eV/Å. A learned potential proposes how the ions follow a strain or a field, and directions in which it slides are pinned. That can leave one cell's modulus a fifth too high. The moduli are Voigt's averages, an upper bound. Neighbours are counted within 1.32 times the cation's usual distance to its three nearest anions, and their means are over the cations. The mean bond length averages each kind of bond's median. The formation energy is from the elements' crystals and molecules, whose runs had their own cutoff and k-meshes, with no correction. The electrons' responses are plain r²SCAN's. The spectrum is of independent electrons on a finer mesh, with the empty bands raised by HSE06's shift. Tauc's line is fitted where α is 30,000 to 200,000 per cm, and no gap is given where it ends well below the cells' lowest transitions. The index is at 633 nm, from ε∞ in a finite field, with that spectrum's dispersion.", "check_against_measurements": {"summary": "Against measurements on dense films and bulk glasses of oxides and oxynitrides, this method's mean error, and its root-mean-square error in a change, were: density 1% low and 5% (45 cases); Young's modulus 18% low and 21% (29 cases); index 1% high and 3% (34 cases); dielectric constant κ 3% low and 37% (76 cases); Tauc gap 13% low and 23% (31 cases, and 1 with no value). Over amorphous materials of all sorts, they were 1% high and 2% for 50 bond lengths, and 1% high and 13% for 53 coordination numbers. No formation energy or thermal conductivity was compared.", "properties": {"density": {"bar": "met", "least_change_taken_as_resolved": "12%"}, "Young's modulus": {"bar": "missed, with an error in a change of 21% (23% among films), against a bar of 11% and 64% for predicting no change", "least_change_taken_as_resolved": "26%"}, "refractive index": {"bar": "missed, with an error in a change of 4.1% among films, against a bar of 3.5% and 19% for predicting no change", "least_change_taken_as_resolved": "7%"}, "dielectric constant κ": {"bar": "missed, with an error in a change of 37% (45% among films), against a bar of 15% and 90% for predicting no change", "least_change_taken_as_resolved": "45%"}, "Tauc gap": {"bar": "missed, with an error in a change of 23%, against a bar of 9% and 39% for predicting no change", "least_change_taken_as_resolved": "26%"}, "mean bond length": {"bar": "missed, with an error in a change of 2.7% among films, against a bar of 2% and 22% for predicting no change", "least_change_taken_as_resolved": "4%"}, "mean coordination number": {"bar": "missed, with an error in a change of 13% (15% among films), against a bar of 10% and 69% for predicting no change", "least_change_taken_as_resolved": "17%"}}}, "atoms_in_the_cell": {"Al": 3, "O": 66, "P": 3, "Si": 27}, "density_g_per_cm3": 2.3, "youngs_modulus_gpa": 75.446, "mean_coordination": 4.03, "mean_bond_length_angstrom": 1.628, "formation_energy_ev_per_atom": -2.878, "static_dielectric_constant": 4.071, "refractive_index": 1.48, "tauc_gap_ev": 7.252, "bulk_modulus_gpa": 50.433, "shear_modulus_gpa": 30.162, "electronic_dielectric_constant": 2.168, "hse06_gap_between_levels_at_gamma_ev": 6.185, "failures": [], "structure_from_the_learned_potential": {"cubic_cell_side_angstrom": 11.288, "positions_angstrom": {"Al": [[0.677, 7.446, 0.247], [5.558, 3.688, 9.051], [3.57, 5.37, 4.321]], "O": [[8.185, 6.341, 1.989], [6.749, 4.112, 3.079], [2.582, 6.269, 3.247], [9.828, 7.124, 3.869], [3.982, 1.668, 5.889], [9.045, 0.978, 8.712], [10.542, 5.549, 8.706], [10.229, 4.781, 2.754], [1.548, 8.723, 3.711], [4.498, 4.859, 8.267], [6.251, 2.479, 4.988], [5.203, 6.559, 4.186], [6.831, 4.455, 0.617], [4.907, 10.606, 6.812], [9.338, 7.673, 6.515], [1.952, 7.978, 1.239], [10.903, 2.195, 3.229], [6.86, 5.063, 9.181], [3.375, 5.544, 5.991], [6.881, 6.886, 10.94], [9.553, 10.255, 10.741], [2.935, 10.724, 4.982], [1.605, 4.482, 8.727], [1.29, 6.441, 10.295], [7.005, 4.938, 5.52], [2.384, 0.271, 7.402], [8.885, 5.661, 10.6], [8.669, 2.842, 1.877], [7.923, 10.286, 1.309], [10.21, 1.349, 11.097], [6.499, 8.694, 2.621], [6.638, 11.174, 8.732], [8.127, 7.205, 8.816], [4.506, 1.267, 3.384], [8.815, 3.347, 4.46], [0.264, 2.261, 9.032], [3.956, 8.439, 2.828], [2.734, 0.444, 9.932], [9.218, 3.317, 9.534], [6.782, 2.46, 8.827], [7.235, 9.098, 7.369], [2.238, 9.334, 8.724], [5.669, 6.704, 6.792], [10.672, 6.951, 1.306], [3.745, 1.236, 0.838], [10.003, 0.093, 1.941], [0.263, 10.848, 9.185], [5.481, 10.797, 1.7], [3.478, 7.474, 7.654], [6.162, 2.05, 1.514], [8.936, 9.489, 4.719], [7.4, 7.454, 4.847], [5.515, 6.498, 1.703], [4.495, 2.616, 9.955], [7.379, 11.278, 6.118], [7.018, 10.906, 3.601], [0.977, 7.072, 7.716], [11.233, 4.176, 10.818], [0.034, 8.65, 10.376], [4.038, 3.733, 4.075], [9.747, 9.277, 8.498], [1.446, 9.098, 6.236], [7.769, 0.882, 10.956], [0.413, 10.978, 4.178], [9.298, 0.676, 4.427], [2.107, 2.805, 10.881]], "P": [[7.634, 6.157, 9.803], [6.778, 10.182, 2.254], [10.575, 9.76, 9.733]], "Si": [[9.979, 4.656, 9.921], [6.354, 6.396, 5.406], [1.076, 3.435, 9.856], [0.851, 5.942, 8.856], [2.063, 8.25, 7.517], [8.603, 8.355, 7.778], [2.43, 7.794, 2.728], [9.717, 3.293, 3.082], [1.542, 9.903, 4.789], [7.242, 3.672, 4.565], [10.06, 1.903, 9.583], [9.141, 0.239, 0.472], [5.283, 7.593, 2.846], [10.563, 0.588, 3.391], [6.912, 6.019, 1.072], [8.947, 7.899, 4.955], [9.78, 6.315, 2.434], [4.654, 2.352, 4.585], [1.935, 10.909, 8.82], [3.575, 0.157, 6.293], [3.341, 1.79, 10.654], [6.475, 10.553, 7.267], [4.203, 6.061, 7.256], [8.175, 10.907, 4.785], [7.118, 3.301, 1.721], [7.501, 1.136, 9.336], [4.934, 1.073, 1.862]]}}, "structure_relaxed_by_dft": {"cubic_cell_side_angstrom": 11.28, "positions_angstrom": {"Al": [[0.677, 7.449, 0.233], [5.565, 3.687, 9.047], [3.57, 5.37, 4.316]], "O": [[8.181, 6.337, 1.982], [6.752, 4.113, 3.077], [2.59, 6.269, 3.233], [9.825, 7.126, 3.856], [3.992, 1.669, 5.903], [9.037, 0.966, 8.706], [10.526, 5.542, 8.69], [10.229, 4.783, 2.729], [1.557, 8.718, 3.704], [4.5, 4.85, 8.264], [6.274, 2.45, 4.978], [5.195, 6.561, 4.188], [6.821, 4.445, 0.613], [4.89, 10.583, 6.811], [9.339, 7.666, 6.509], [1.956, 7.985, 1.222], [10.895, 2.192, 3.213], [6.857, 5.061, 9.175], [3.373, 5.566, 5.985], [6.878, 6.88, 10.93], [9.539, 10.238, 10.732], [2.933, 10.721, 4.978], [1.6, 4.476, 8.706], [1.285, 6.442, 10.271], [6.973, 4.924, 5.526], [2.373, 0.276, 7.4], [8.878, 5.654, 10.59], [8.662, 2.833, 1.873], [7.907, 10.274, 1.296], [10.203, 1.33, 11.094], [6.501, 8.695, 2.63], [6.627, 11.159, 8.733], [8.12, 7.193, 8.81], [4.498, 1.26, 3.394], [8.823, 3.366, 4.454], [0.269, 2.246, 9.033], [3.958, 8.444, 2.818], [2.723, 0.448, 9.932], [9.212, 3.304, 9.539], [6.779, 2.457, 8.808], [7.226, 9.085, 7.363], [2.221, 9.334, 8.722], [5.661, 6.714, 6.796], [10.664, 6.96, 1.288], [3.737, 1.235, 0.847], [9.974, 0.083, 1.95], [0.247, 10.844, 9.178], [5.474, 10.783, 1.702], [3.471, 7.469, 7.678], [6.16, 2.035, 1.526], [8.919, 9.484, 4.708], [7.399, 7.436, 4.847], [5.512, 6.494, 1.707], [4.511, 2.607, 9.958], [7.36, 11.265, 6.115], [7.026, 10.915, 3.583], [0.972, 7.067, 7.696], [11.232, 4.178, 10.804], [0.034, 8.649, 10.364], [4.084, 3.744, 4.101], [9.733, 9.267, 8.497], [1.451, 9.098, 6.231], [7.759, 0.886, 10.951], [0.409, 10.966, 4.174], [9.294, 0.688, 4.437], [2.121, 2.816, 10.868]], "P": [[7.63, 6.151, 9.796], [6.774, 10.176, 2.252], [10.557, 9.75, 9.726]], "Si": [[9.97, 4.649, 9.91], [6.341, 6.391, 5.409], [1.081, 3.43, 9.844], [0.846, 5.936, 8.834], [2.058, 8.247, 7.515], [8.594, 8.342, 7.771], [2.435, 7.792, 2.712], [9.716, 3.297, 3.072], [1.54, 9.899, 4.779], [7.245, 3.667, 4.565], [10.055, 1.889, 9.58], [9.122, 0.227, 0.479], [5.282, 7.591, 2.849], [10.552, 0.588, 3.389], [6.903, 6.01, 1.072], [8.944, 7.894, 4.946], [9.777, 6.318, 2.42], [4.67, 2.345, 4.595], [1.919, 10.91, 8.819], [3.569, 0.159, 6.292], [3.348, 1.789, 10.653], [6.461, 10.539, 7.266], [4.199, 6.06, 7.262], [8.168, 10.909, 4.784], [7.111, 3.292, 1.72], [7.491, 1.132, 9.331], [4.926, 1.065, 1.871]]}}, "run_times": ["melt and quench on the learned potential PET-MAD-S 1.6 (with VASP's single points, to correct its pressure), 6 runs (99 to 101 atoms): 7,582 to 8,027 s each on 4 vCPUs (AMD EPYC).", "r²SCAN+rVV10 relaxation in VASP, 6 runs (99 to 101 atoms): 209 to 518 s each on 16 vCPUs (AMD EPYC, Intel Xeon).", "r²SCAN response to a field in VASP, 4 runs (99 to 101 atoms): 1,546 to 1,882 s each on 16 vCPUs (AMD EPYC).", "r²SCAN+rVV10 force constants in VASP, 4 runs (99 to 101 atoms): 527 to 817 s each on 16 vCPUs (AMD EPYC).", "r²SCAN+rVV10 elastic constants in VASP, 6 runs (99 to 101 atoms): 766 to 1,315 s each on 16 vCPUs (AMD EPYC, Intel Xeon).", "HSE06 levels in VASP, 4 runs (99 to 101 atoms): 120 to 221 s each on 16 vCPUs (AMD EPYC, Intel Xeon).", "r²SCAN optical spectrum in VASP, 4 runs (99 to 101 atoms): 408 to 676 s each on 16 vCPUs (AMD EPYC, Intel Xeon).", "r²SCAN response to a field in VASP (again, by damped steps, as the Born charges had missed their sum rule), 2 runs (99 to 101 atoms): 2,178 to 2,382 s each on 16 vCPUs (AMD EPYC)."]}